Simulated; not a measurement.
{"formula": "SnClF", "space_group": "Pnma", "property": "band gap under pressure", "method": {"name": "r²SCAN+rVV10, from cells of slightly less and more volume with the shape and atoms relaxed, at 0 K", "program": "dft", "known_error": "In our tests of r²SCAN on nine mostly stiff crystals without moments, the gap's dE/d ln V was on average 1.0 eV from the measured one and its dE/dP 7 meV per GPa, though a soft crystal's error per GPa can be many times that."}, "notes": ["Its molecules, chains or layers are only weakly bound to one another, so the modulus, and any slope per GPa, is rough.", "The slopes leave out spin–orbit coupling, which can change them.", "The remaining notes are on the crystal's structure and ground state.", "The gap of a halide in r²SCAN+rVV10 is typically 25 to 35% too narrow, by our tests."], "caution": "The crystal's structure or ground state is in some doubt; see the notes after the results.", "structure": {"cell": {"a": 6.039, "b": 4.32, "c": 10.141}, "sites": [["Sn", "4c", 0.2117, 0.25, 0.0893], ["Cl", "4c", 0.3958, 0.25, 0.865], ["F", "4c", 0.3956, 0.25, 0.5224]], "relaxed_in": "r²SCAN+rVV10", "starting_structure": "a measured one from the Crystallography Open Database"}, "values": {"gap_slope_with_pressure_meV_per_GPa": -119, "gap_slope_with_log_volume_eV": 2.26, "least_direct_gap_slope_with_log_volume_eV": 3.11, "hydrostatic_bulk_modulus_GPa": 19.0}, "ground_state": {"method": "r²SCAN+rVV10", "program": "dft", "energy_above_hull_meV_per_atom": 0, "band_gap_eV": 3.61, "band_gap_with_spin_orbit_eV": 3.57, "magnetic_order": "none"}, "notes_on_the_results": {"notes": ["With 2% less and more volume (steps of 0.02 in ln V), and the shape and atoms relaxed, the pressure changes by +0.41 and −0.35 GPa, which is a bulk modulus of 19.0 GPa. Each 1% of volume changes a by 0.26%, b by 0.13% and c by 0.60%.", "The r²SCAN+rVV10 gap changes by −48 meV when squeezed and by +43 meV when stretched, so dE/d ln V is 2.26 eV and dE/dP is −119.3 meV per GPa.", "The least direct gap changes by −63 meV when squeezed and by +61 meV when stretched, so its dE/d ln V is 3.11 eV and its dE/dP is −163.8 meV per GPa.", "The remaining notes are on the crystal's structure and ground state.", "Learned potentials relaxed some other structures of this formula and put them higher, and DFT didn't calculate them, so one may still be lower."]}, "run_times": {"this_property": ["r²SCAN+rVV10 relaxation in a fixed cell, 6 runs (12 atoms, 140 k-points): from 7 s (1 step) to 19 s (5 steps) on 16 vCPUs (AMD EPYC), summing to 76 s.", "r²SCAN+rVV10 single point with band energies, 3 runs (12 atoms, 36 k-points): from 8 s (bands at 84 k-points) to 12 s (bands at 85 k-points) on 16 vCPUs (AMD EPYC), summing to 28 s.", "Together these used 28 vCPU-minutes."]}}